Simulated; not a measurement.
{"material": "AlN with In on 16.7% of the cation sites and La on 16.7% of the cation sites, stress-free", "wanted": "its permittivity, stiffness and piezoelectric constants", "series": ["AlN with 8 X on cation sites and 8 La on cation sites, in a cell of 48 formula units, stress-free: the element X changes", "AlN with 8 In on cation sites and 8 X on cation sites, in a cell of 48 formula units, stress-free: the element X changes", "AlN with n In on cation sites and n La on cation sites, in a cell of 48 formula units, stress-free: the number n changes"], "method": "Plane-wave PAW DFT in our DFT code, at 0 K, in a neutral periodic cell of 48 formula units, Al32In8La8N48, with a smooth cutoff centred at 570 eV (510 in HSE06). Structures were searched with the learned potential PET-MAD, and relaxed on the forces of r²SCAN+rVV10. The cations are in one fixed quasi-random arrangement. The cell's a and c are relaxed, and it keeps its hexagonal shape. Values in r²SCAN, PBEsol, LDA and HSE06 are each relaxed again in that functional, on its own lattice. Gaps are between the last filled and the first empty level on four k-points that include Γ, after a search for lower electronic states. Optical permittivities and Born charges are by perturbation theory, on k-points that our DFT code refines. The ions' harmonic response, the stiffness and the Berry phases are by finite differences on the k-point (¼, ¼, ¼), and in HSE06 on those four points.", "definitions": "Permittivities are relative and at fixed strain, stiffnesses are at fixed field, and piezoelectric constants are the proper ones. All are those of one domain, with no part from moving walls, hopping defects or a change of phase. Axis 3 is c, from a cation to the anion that it bonds along c, and the tensors are averaged about it. d33f = e33/C33 and e31f = e31 − e33·C13/C33 are a clamped film's, kt² = e33²/(e33² + ε₀·ε33·C33), and the sound speed is the longitudinal one at open circuit. The effective polar frequency is that at which one vibration with all the Born charges' strength would give the ions' part of the permittivity. The shifts are means along axis 3, for a field or a strain along it, and linearity is tested only there. Coordinations are Hoppe's effective ones.", "known_errors": ["Mean errors of r²SCAN+rVV10 against measurements at room temperature, with marks that were set beforehand: undoped wurtzites' stiffness, 5% on 15 values (mark 10%); undoped wurtzites' piezoelectric constants, 17% on 6 values (mark 20%); undoped wurtzites' static permittivity, 8% on 5 values (mark 15%); AlScN's stiffness, 5% on 14 values (mark 10%) and 8% on 6 changes with doping (mark 50%); AlScN's piezoelectric constants e, 10% on 11 values (mark 20%) and 22% on 2 changes with doping (mark 50%); AlScN's piezoelectric constants d, 13% on 7 values (mark 30%); d33 in wurtzite alloys other than AlScN, 57% on 4 values (mark 30%), which misses; their gain in d33, 37% on 6 changes with doping (mark 50%); AlN alloys' coupling, 36% on 7 values (mark 30%) and 65% on 2 changes with doping (mark 50%), which misses; AlN alloys' sound speed, 6% on 5 values (mark 7%) and 20% on 3 changes with doping (mark 50%); AlN alloys' static permittivity, 19% on 8 values (mark 20%); wurtzites' optical permittivity, 12% on 11 values (mark 10%) and 37% on 5 changes with doping (mark 50%), which misses.", "For AlN and its alloys alone, the sizes were off by these amounts: static permittivity −35 to +15% (9 values); constants e −13 to +24% (14 values); constants d −22 to +28% (9 values); coupling −4 to +94% (7 values); stiffness −16 to +14% (19 values); optical permittivity −6 to −3% (3 values).", "Most alloys' measured values are films' or resonators', and laboratories differ by up to about half, so that error may not all be the method's. Strained films, GaN's piezoelectric constants and hosts other than AlN, GaN and ZnO weren't checked against measurements.", "Against denser k-meshes, in three alloys, the semilocal permittivities, stiffnesses and e33 moved by 0.2% at most, and the shears' e by under 2%.", "In 8 polar cells VASP, along our DFT code's patterns of shifts, differed on average by 12.6% in the ions' part of ε33, 1.2% in e33 and 0.3% in C33.", "In 12 nitride alloys, the standard deviation between two or three quasi-random arrangements was 0 to 8% in e33, 1 to 12% in d33f and 0 to 5% in ε33."], "phases": {"wurtzite": {"static_permittivity_33": {"r²SCAN+rVV10": 13.81, "r²SCAN": 13.86, "PBEsol": 14.82, "LDA": 14.51, "HSE06": 13.4}, "static_permittivity_11": {"r²SCAN+rVV10": 12.05, "r²SCAN": 12.05, "PBEsol": 12.76, "LDA": 12.57, "HSE06": 11.54}, "optical_permittivity_33": {"r²SCAN+rVV10": 5.65, "r²SCAN": 5.62, "PBEsol": 6.23, "LDA": 6.12, "HSE06": 5.33}, "optical_permittivity_11": {"r²SCAN+rVV10": 5.55, "r²SCAN": 5.52, "PBEsol": 6.11, "LDA": 6.02, "HSE06": 5.24}, "e33_C_per_m2": {"r²SCAN+rVV10": 1.22, "r²SCAN": 1.18, "PBEsol": 1.3, "LDA": 1.34, "HSE06": 1.22}, "e31_C_per_m2": {"r²SCAN+rVV10": -0.59, "r²SCAN": -0.56, "PBEsol": -0.61, "LDA": -0.64, "HSE06": -0.57}, "e15_C_per_m2": {"r²SCAN+rVV10": -0.52, "r²SCAN": -0.49, "PBEsol": -0.53, "LDA": -0.56, "HSE06": -0.5}, "d33_pm_per_V": {"r²SCAN+rVV10": 6.6, "r²SCAN": 6.4, "PBEsol": 7.7, "LDA": 7.5, "HSE06": 6.5}, "d31_pm_per_V": {"r²SCAN+rVV10": -3.3, "r²SCAN": -3.2, "PBEsol": -3.8, "LDA": -3.8, "HSE06": -3.2}, "d15_pm_per_V": {"r²SCAN+rVV10": -7.4, "r²SCAN": -7.0, "PBEsol": -8.3, "LDA": -8.4, "HSE06": -6.9}, "d33f_pm_per_V": {"r²SCAN+rVV10": 4.31, "r²SCAN": 4.19, "PBEsol": 4.88, "LDA": 4.79, "HSE06": 4.3}, "e31f_C_per_m2": {"r²SCAN+rVV10": -1.02, "r²SCAN": -0.97, "PBEsol": -1.09, "LDA": -1.13, "HSE06": -1.0}, "thickness_coupling_kt2_percent": {"r²SCAN+rVV10": 4.1, "r²SCAN": 3.9, "PBEsol": 4.6, "LDA": 4.8, "HSE06": 4.2}, "C33_GPa": {"r²SCAN+rVV10": 284, "r²SCAN": 281, "PBEsol": 266, "LDA": 279, "HSE06": 285}, "C11_GPa": {"r²SCAN+rVV10": 256, "r²SCAN": 256, "PBEsol": 240, "LDA": 251, "HSE06": 259}, "C12_GPa": {"r²SCAN+rVV10": 122, "r²SCAN": 120, "PBEsol": 118, "LDA": 124, "HSE06": 121}, "C13_GPa": {"r²SCAN+rVV10": 99, "r²SCAN": 97, "PBEsol": 97, "LDA": 102, "HSE06": 99}, "C44_GPa": {"r²SCAN+rVV10": 70, "r²SCAN": 71, "PBEsol": 64, "LDA": 67, "HSE06": 72}, "sound_speed_along_c_km_per_s": {"r²SCAN+rVV10": 7.77, "r²SCAN": 7.75, "PBEsol": 7.55, "LDA": 7.65, "HSE06": 7.79}, "gap_eV": {"r²SCAN+rVV10": 2.03, "r²SCAN": 2.05, "PBEsol": 1.59, "LDA": 1.7, "HSE06": 2.84}, "lattice_constants_A": {"r²SCAN+rVV10": [3.312, 5.303], "r²SCAN": [3.318, 5.313], "PBEsol": [3.314, 5.301], "LDA": [3.287, 5.26], "HSE06": [3.315, 5.298]}, "what_explains_them_in_r²SCAN+rVV10": {"c_over_a": 1.601, "mean_u": 0.382, "least_and_most_buckling_of_a_column_A": [0.1, 0.82], "volume_per_cation_site_A3": 25.18, "density_g_per_cm3": 4.898, "by_element": {"Al": {"coordination": 3.9, "bond_A": 1.92, "bader_charge_e": 2.48, "born_charge_11_33_e": [2.62, 2.74], "shift_against_N_pm_per_MV_per_cm": 0.3, "shift_against_N_pm_per_percent_of_strain": 0.63}, "In": {"coordination": 4.0, "bond_A": 2.151, "bader_charge_e": 1.5, "born_charge_11_33_e": [2.72, 2.92], "shift_against_N_pm_per_MV_per_cm": 0.4, "shift_against_N_pm_per_percent_of_strain": 1.4}, "La": {"coordination": 4.1, "bond_A": 2.356, "bader_charge_e": 1.81, "born_charge_11_33_e": [3.82, 3.86], "shift_against_N_pm_per_MV_per_cm": 0.54, "shift_against_N_pm_per_percent_of_strain": 1.88}, "N": {"coordination": 3.3, "bond_A": 1.954, "bader_charge_e": -2.21, "born_charge_11_33_e": [-2.84, -2.96]}}, "largest_shear_stress_that_the_held_shape_leaves_GPa": 1.1, "effective_polar_frequency_11_33_per_cm": [485, 451], "ions'_part_of_the_permittivity_33": {"linear": 8.16, "between fields of ±1 MV/cm": 8.14}, "with_the_ions_clamped": {"e33_C_per_m2": -0.66, "C33_GPa": 375}, "ions'_part_of_e33_C_per_m2": {"linear": 1.88, "between strains of ±0.5%": 1.88}}}}, "changes": {"from": "AlN, stress-free", "the wurtzite phase's static permittivity along c": {"r²SCAN+rVV10": 4.66, "r²SCAN": 4.69, "PBEsol": 5.03, "LDA": 4.98, "HSE06": 4.25, "methods_agree_on_the_sign": "yes"}, "the wurtzite phase's e33, in C/m²": {"r²SCAN+rVV10": -0.29, "r²SCAN": -0.28, "PBEsol": -0.29, "LDA": -0.3, "HSE06": -0.31, "methods_agree_on_the_sign": "yes"}, "the wurtzite phase's d33 with its plane clamped, in pm/V": {"r²SCAN+rVV10": 0.39, "r²SCAN": 0.38, "PBEsol": 0.4, "LDA": 0.36, "HSE06": 0.28, "methods_agree_on_the_sign": "yes"}, "the wurtzite phase's thickness coupling kt², in %": {"r²SCAN+rVV10": -2.7, "r²SCAN": -2.5, "PBEsol": -3.0, "LDA": -3.1, "HSE06": -2.9, "methods_agree_on_the_sign": "yes"}, "the wurtzite phase's C33, in GPa": {"r²SCAN+rVV10": -100, "r²SCAN": -103, "PBEsol": -88, "LDA": -92, "HSE06": -96, "methods_agree_on_the_sign": "yes"}}, "r²SCAN+rVV10_structure_of_the_wurtzite_phase": {"cell_A": [[9.935, 0.0, 0.0], [0.0, 11.472, 0.0], [0.0, 0.0, 10.606]], "fractional_positions": {"Al": "0.9973 0.0194 0.9966; 0.1692 0.2417 0.9954; 0.9953 0.1576 0.2427; 0.9920 0.0173 0.5013; 0.1480 0.2509 0.4985; 0.9963 0.1681 0.7483; 0.1618 0.4084 0.7514; 0.9950 0.6804 0.2764; 0.1590 0.9409 0.2630; 0.9881 0.4952 0.5222; 0.9852 0.6670 0.7491; 0.1579 0.9292 0.7562; 0.3335 0.1695 0.2613; 0.5161 0.3964 0.2497; 0.5219 0.2484 0.4792; 0.3371 0.4877 0.9955; 0.4985 0.7505 0.9897; 0.5072 0.9257 0.2559; 0.5166 0.7570 0.5121; 0.5064 0.9142 0.7432; 0.8301 0.2361 0.9828; 0.6776 0.1523 0.2614; 0.6811 0.9958 0.4994; 0.8340 0.2460 0.5111; 0.6784 0.1550 0.7349; 0.8231 0.4067 0.7384; 0.6538 0.4992 0.9806; 0.8455 0.9204 0.2575; 0.6802 0.5038 0.5165; 0.8298 0.7501 0.5135; 0.6700 0.6711 0.7455; 0.8396 0.9203 0.7442", "In": "0.1664 0.4048 0.2466; 0.3391 0.9993 0.0077; 0.3475 0.0152 0.4943; 0.3320 0.1659 0.7403; 0.5032 0.4124 0.7383; 0.3318 0.6696 0.7646; 0.6723 0.9914 0.0020; 0.8152 0.7567 0.9994", "La": "0.9863 0.4779 0.9875; 0.1308 0.7658 0.0054; 0.1645 0.7729 0.5026; 0.5227 0.2575 0.0079; 0.3255 0.6667 0.2233; 0.3402 0.4890 0.4867; 0.8404 0.4079 0.2666; 0.6566 0.6647 0.2532", "N": "0.9990 0.0031 0.1827; 0.1619 0.2265 0.1811; 0.9872 0.1735 0.4312; 0.1261 0.4063 0.4466; 0.9982 0.0076 0.6845; 0.1468 0.2532 0.6801; 0.0009 0.1779 0.9328; 0.1931 0.3958 0.9304; 0.0259 0.5395 0.1959; 0.1402 0.7805 0.2545; 0.9695 0.6503 0.4533; 0.1526 0.9661 0.4349; 0.9967 0.4962 0.7067; 0.1438 0.7628 0.7342; 0.9672 0.6585 0.9187; 0.1512 0.9519 0.9297; 0.3371 0.0057 0.2177; 0.5109 0.2307 0.2342; 0.3304 0.2014 0.4410; 0.5533 0.4087 0.4255; 0.3335 0.9794 0.6948; 0.5222 0.2362 0.6660; 0.3246 0.1708 0.9406; 0.4939 0.4399 0.9284; 0.3576 0.4574 0.1788; 0.5030 0.7887 0.1615; 0.3692 0.6863 0.4400; 0.5266 0.9134 0.4374; 0.3110 0.4941 0.6981; 0.5136 0.7560 0.6912; 0.3402 0.6556 0.9713; 0.5009 0.9021 0.9203; 0.6760 0.9955 0.2089; 0.8307 0.2209 0.1700; 0.6833 0.1581 0.4432; 0.8318 0.4108 0.4875; 0.6723 0.9934 0.6821; 0.8361 0.2418 0.6880; 0.6916 0.1510 0.9099; 0.7853 0.3894 0.9182; 0.6515 0.4748 0.1572; 0.8529 0.7652 0.2002; 0.6720 0.6676 0.4746; 0.8445 0.9152 0.4443; 0.6795 0.5116 0.6916; 0.8324 0.7570 0.6935; 0.6483 0.6613 0.9309; 0.8581 0.9261 0.9249"}}, "run_times": ["one phase's search with PET-MAD, and its r²SCAN+rVV10 relaxations in our DFT code, 2 runs (96 atoms): 133 to 165 s each on 8 vCPUs (AMD EPYC, Intel Xeon).", "r²SCAN+rVV10 relaxations and responses to fields and strains, for 1 phase, in our DFT code (96 atoms): 1,503 s on 16 vCPUs (Intel Xeon).", "the phases relaxed again in r²SCAN, in our DFT code, with steps from PET-MAD (96 atoms): 57 s on 8 vCPUs (AMD EPYC).", "r²SCAN relaxations and responses to fields and strains, for 1 phase, in our DFT code (96 atoms): 1,690 s on 16 vCPUs (Intel Xeon).", "the phases relaxed again in PBEsol, in our DFT code, with steps from PET-MAD (96 atoms): 72 s on 8 vCPUs (AMD EPYC).", "PBEsol relaxations and responses to fields and strains, for 1 phase, in our DFT code (96 atoms): 1,105 s on 16 vCPUs (Intel Xeon).", "the phases relaxed again in LDA, in our DFT code, with steps from PET-MAD (96 atoms): 59 s on 8 vCPUs (AMD EPYC).", "LDA relaxations and responses to fields and strains, for 1 phase, in our DFT code (96 atoms): 40 s on one H100.", "HSE06 relaxations and responses to fields and strains, for 1 phase, in our DFT code (96 atoms): 201 s on one H100."]}